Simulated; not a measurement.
{"defect": "N in place of O", "place": "1.8 Å into the amorphous Al₂O₃ from interface 1, amorphous InGa₃Zn₂O₈ under amorphous Al₂O₃", "stack": "amorphous Al₂O₃ on amorphous InGa₃Zn₂O₈", "series": ["N on the O site in a stack of amorphous Al₂O₃ on amorphous InGa₃Zn₂O₈, by its depth at interface 1, amorphous InGa₃Zn₂O₈ under amorphous Al₂O₃"], "model": "The clean cell has 270 atoms and is 11.0 × 11.0 Å in the plane. It repeats 14 Å of amorphous InGa₃Zn₂O₈ and 11 Å of amorphous Al₂O₃, with no vacuum. The periodic stack has 14 Å of amorphous InGa₃Zn₂O₈ and 11 Å of amorphous Al₂O₃, with two abrupt interfaces and no hydrogen. Both glasses were melted and quenched together, with walls to keep their cations from mixing, on the learned potential NEP89, and then annealed on the learned potential PET-MAD, while a restraint kept the layers from polarising along the normal. This one was chosen from 8 that r²SCAN relaxed, by their energies, gaps, built-in fields and odd coordinations. It was quenched as InGaZnO₄, and Ga then replaced half of the In, evenly in depth and on the sites with fewer neighbours. r²SCAN aged it by keeping whichever of 1022 local disturbances lowered it, and relaxed its atoms and its period at a fixed area. The glass rearranged on that replacement, with atoms moving by up to 2.2 Å, so a site may have other neighbours than in the InGaZnO₄ stack. It is one model of many possible local structures.", "method": "Plane-wave PAW DFT in our DFT code, with waves that fade out about a cutoff of 510 eV and end at 561, the one k-point (¼, ¼, ¼) and 0.01 eV of Gaussian smearing. The meta-GGA r²SCAN and the screened hybrid HSE06 each relaxed all the atoms, at a fixed lattice. The learned potential PET-MAD, which knows no charge, relaxed 50 starts near this site and proposed 15 forms. Rough neutral single points, and then the relaxed states' orbitals, suggested which charges could be stable with the Fermi level between about 0.0 and 4.5 eV on HSE06's scale below. No charge past ±4 was tried, nor past ±2 in a cell that differs from the clean one only by an O atom or an added H. This case is an exception, as its search went on to +5. r²SCAN relaxed the likeliest forms, and some that were built by rule, with the charge +5, +4, +3, +2, +1, 0 or −1. In each charge that it held, it also relaxed any new form among the lowest two that another learned potential found from those forms and 32 or more distortions. That search had two rounds, whose starts and forms are counted together, repeats included. The second had more and other distortions, and handed up to twice as many forms to r²SCAN. There were also starts with the guest bonded to nearby O atoms, as nitrite, sulfite or selenite, and with any H of its own as a proton beside it. At the last, a form with another O on the guest's site also counted if the guest was near that site and bonded to that O, or about as near as in the form that it replaced. At the last, one or more charges were also relaxed from the next charge's atoms. In the end, in the model of the images, one Gaussian and its dipole were replaced, unless that gave a lower energy, by three Gaussian charges of either sign, at the defect's centre and 4 Å above and below it, which add up to its own and are fitted to the far atoms' potential. The forms were then ranked again. HSE06 relaxed the lowest of them and further starts, with the charge +5, +4, +3, +2, +1, 0 or −1. Each charge's lowest state was then solved again, in every functional, with a free spin and a search for lower electronic states. A charge counts only if it stays at the defect. Its periodic images are removed by this study's own solution of Komsa and Pasquarello's model, with a Gaussian charge and a fitted dipole between layers of calculated permittivity, lined up at the far atoms. As a check, HSE06 relaxed each state again in a cell of twice the area, without that search. A layer's band edges are calculated apart, in the same functional on a k-mesh, and lined up by the potential at its inner atoms. They are the bulk material's, and lack a thin layer's confinement, though a monolayer's are those of the lone sheet. A crystal's have r²SCAN's shift from spin–orbit coupling, which nothing else has, and a glass's lie in the tails of its bands. No energy has vibrations or temperature.", "known_errors": "Against 10 measured levels of dangling bonds at Si and SiC under SiO₂, HSE06 was 0.58 eV off on average (28% of the gap). That failed our check, as it did no better between like cases than predicting no change. On Si its +1/0 levels were on average 0.31 eV too low (28%), and its 0/−1 levels 0.13 eV too high (12%). On SiC those of a C adatom over a second-layer C, which may not be the measured centre, were 2.01 eV too high (62%). Against 46 measured levels of main-group defects in bulk crystals, placed in the middle of such stacks' channels, HSE06 gave a value for 43, and was 0.13 eV off on average (7% of the gap). That missed our marks, but beat predicting no change between like cases. Against 24 measured levels of transition metals placed likewise, HSE06 was 0.18 eV off on average (13% of the gap). That passed our check. Against 9 measured levels in insulators, which are less surely assigned, HSE06 gave a value for 7, and was 0.54 eV off on average (8% of the insulator's calculated gap), mostly too low. That missed our marks, but beat predicting no change between like cases. Against 36 measured valence offsets at insulators, HSE06 was 0.73 eV off on average (36% of their size), mostly too low. That missed our marks, but beat predicting no change between like cases. HSE06's isotropic hyperfine couplings were a median of 22% from 9 measured ones. That missed our marks, but beat predicting no change between like cases. A 4×4 k-mesh moved r²SCAN's formation energies of seven defects by up to 0.03 eV (about 1%) in a stack on Si that is 12 Å wide, and a Si vacancy's by 0.18 eV (about 5%) in one of 11 Å. The search for forms had one round unless the method says two, and it can miss a lower one, above all in a glass. After one round, a harder search put some charge over 0.1 eV lower in r²SCAN in 18 of 70 random defects, by 0.55 eV on average (19% of those formation energies) and up to 1.3. After two, a third round did so in 8 of 50 others, by 0.47 eV on average (23% of those formation energies) and up to 1.0. A state with fewer than two unpaired electrons had our DFT code's light search for lower electronic states, and its standard one lowered none of 180 such states. In 139 defects, VASP's r²SCAN levels on the same structures differed by 0.02 eV on average (0.8% of the first layer's HSE06 gap).", "notes": ["In HSE06 these atoms have left their sites in the clean stack, by up to 2.6 Å: in charge +5 and +3, N271, O83 and O117; in charge +4, N271, O83, O117 and O130; in charge +2, O204. The energies and levels of such a charge include that rearrangement.", "In HSE06's charge +5, +4 and +3 the stack has rebonded well beyond the defect, and an atom over 5 Å away has moved by over 1 Å. Its energy and levels include that rearrangement.", "A cell of twice the area moves HSE06's energy of charge +3 by +0.19 eV, so the values aren't converged to better than that.", "The defect may have further levels in its own layer's wider gap, since a charge whose orbital lies in the bands of amorphous InGa₃Zn₂O₈ can't be kept on it here.", "A level within about 1 eV of an edge of amorphous Al₂O₃ may be that of a carrier which the glass traps by itself, beside the defect.", "In charge +5 it lies 0.7 Å into the amorphous Al₂O₃ from interface 1, amorphous InGa₃Zn₂O₈ under amorphous Al₂O₃.", "In charge +3 it lies 0.7 Å into the amorphous Al₂O₃ from interface 1, amorphous InGa₃Zn₂O₈ under amorphous Al₂O₃.", "In HSE06 the valence band of amorphous Al₂O₃ reaches into the gap of amorphous InGa₃Zn₂O₈, to 0.29 eV, so a level or a Fermi level under that lies in that band.", "In the cell of twice the area, the stack rearranged far from the defect in charge +5 and +4, so that gives no check."], "conventions": "Edges, levels and orbitals count from each functional's own valence edge of amorphous InGa₃Zn₂O₈, where that layer comes nearest to the defect. A formation energy has the Fermi level there, and exchanges atoms with N₂ molecules and O₂ molecules. Atoms keep their numbers in the clean stack. The near atoms' places count from the defect's centre, with z across the layers. Each is at its periodic image nearest that, so a bond may cross the cell's edge. An IAO charge is an atom's charge in our DFT code's intrinsic atomic orbitals. A distortion includes any shift of whole layers against each other, which so small a cell can exaggerate.", "the_site_in_the_clean_stack_in_HSE06": {"atoms": [{"atom": "O229", "bonds_angstrom": ["Al 1.872", "Ga 1.965", "Al 2.032"], "bond_angles_degrees": [95.8, 113.7, 132.0], "iao_charge": -0.83}]}, "band_edges_eV": {"HSE06": {"amorphous InGa₃Zn₂O₈": {"valence": 0.0, "conduction": 2.86}, "amorphous Al₂O₃": {"valence": 0.29, "conduction": 5.73}}, "HISS": {"amorphous InGa₃Zn₂O₈": {"valence": 0.0, "conduction": 3.81}, "amorphous Al₂O₃": {"valence": 0.23, "conduction": 6.74}}, "TASK": {"amorphous InGa₃Zn₂O₈": {"valence": 0.0, "conduction": 2.71}, "amorphous Al₂O₃": {"valence": 0.18, "conduction": 6.3}}, "r²SCAN": {"amorphous InGa₃Zn₂O₈": {"valence": 0.0, "conduction": 1.71}, "amorphous Al₂O₃": {"valence": 0.23, "conduction": 4.6}}}, "lowest held charges as the Fermi level rises through the gap of amorphous InGa₃Zn₂O₈": {"HSE06": ["+5", "+4", "+3", "0", "−1"], "HISS": ["+5", "+4", "+3", "0", "−1"], "TASK": ["+5", "+4", "0", "−1"], "r²SCAN": ["+4", "+3", "0", "−1"]}, "charge_transition_levels": [{"charges": "+5/+4", "eV": {"HSE06": 0.84, "HISS": 1.27, "TASK": 0.07, "r²SCAN": -0.32}, "against amorphous InGa₃Zn₂O₈": {"in the gap": ["HSE06", "HISS", "TASK"], "under the valence edge": ["r²SCAN"]}, "in_HSE06": {"both_charges_can_be_the_lowest": true, "note": "The two charges differ in their bonds, so the distortion and any relaxation energy include that rebonding, which may have a barrier.", "from the edges of amorphous InGa₃Zn₂O₈, eV": {"over_valence": 0.84, "under_conduction": 2.02}, "from the edges of amorphous Al₂O₃, eV": {"over_valence": 0.54, "under_conduction": 4.89}, "at the fixed atoms of charge +5": {"vertical_level_eV": 2.84, "relaxation_energy_eV": 2.0}}}, {"charges": "+4/+3", "eV": {"HSE06": 1.67, "HISS": 2.27, "TASK": 0.8, "r²SCAN": 0.84}, "against amorphous InGa₃Zn₂O₈": {"in the gap": ["HSE06", "HISS", "TASK", "r²SCAN"]}, "in_HSE06": {"both_charges_can_be_the_lowest": true, "note": "The two charges differ in their bonds, so the distortion and any relaxation energy include that rebonding, which may have a barrier.", "from the edges of amorphous InGa₃Zn₂O₈, eV": {"over_valence": 1.67, "under_conduction": 1.19}, "from the edges of amorphous Al₂O₃, eV": {"over_valence": 1.38, "under_conduction": 4.06}, "at the fixed atoms of charge +4": {"vertical_level_eV": 3.25, "relaxation_energy_eV": 1.58}, "at the fixed atoms of charge +3": {"vertical_level_eV": -0.2, "relaxation_energy_eV": 1.87}}}, {"charges": "+3/+2", "eV": {"HSE06": 2.1, "HISS": 2.58, "TASK": 0.73, "r²SCAN": 0.87}, "against amorphous InGa₃Zn₂O₈": {"in the gap": ["HSE06", "HISS", "TASK", "r²SCAN"]}, "in_HSE06": {"both_charges_can_be_the_lowest": false, "mass_weighted_distortion_angstrom_root_u": 24.2, "note": "The two charges differ in their bonds, so the distortion and any relaxation energy include that rebonding, which may have a barrier.", "from the edges of amorphous InGa₃Zn₂O₈, eV": {"over_valence": 2.1, "under_conduction": 0.76}, "from the edges of amorphous Al₂O₃, eV": {"over_valence": 1.8, "under_conduction": 3.63}, "eV in a cell of twice the area": 1.88}}, {"charges": "+3/0", "eV": {"HSE06": 1.94, "HISS": 2.47, "TASK": 0.62, "r²SCAN": 0.85}, "against amorphous InGa₃Zn₂O₈": {"in the gap": ["HSE06", "HISS", "TASK", "r²SCAN"]}, "in_HSE06": {"both_charges_can_be_the_lowest": true, "mass_weighted_distortion_angstrom_root_u": 25.2, "note": "The two charges differ in their bonds, so the distortion and any relaxation energy include that rebonding, which may have a barrier.", "from the edges of amorphous InGa₃Zn₂O₈, eV": {"over_valence": 1.94, "under_conduction": 0.92}, "from the edges of amorphous Al₂O₃, eV": {"over_valence": 1.64, "under_conduction": 3.79}, "eV in a cell of twice the area": 1.87}}, {"charges": "+2/+1", "eV": {"HSE06": 1.82, "HISS": 2.52, "TASK": 0.59, "r²SCAN": 0.85}, "against amorphous InGa₃Zn₂O₈": {"in the gap": ["HSE06", "HISS", "TASK", "r²SCAN"]}, "in_HSE06": {"both_charges_can_be_the_lowest": false, "note": "The two charges differ in their bonds, so the distortion and any relaxation energy include that rebonding, which may have a barrier.", "from the edges of amorphous InGa₃Zn₂O₈, eV": {"over_valence": 1.82, "under_conduction": 1.04}, "from the edges of amorphous Al₂O₃, eV": {"over_valence": 1.53, "under_conduction": 3.91}, "at the fixed atoms of charge +1": {"vertical_level_eV": -0.12, "relaxation_energy_eV": 1.94}, "eV in a cell of twice the area": 1.83}}, {"charges": "+1/0", "eV": {"HSE06": 1.89, "HISS": 2.31, "TASK": 0.55, "r²SCAN": 0.84}, "against amorphous InGa₃Zn₂O₈": {"in the gap": ["HSE06", "HISS", "TASK", "r²SCAN"]}, "in_HSE06": {"both_charges_can_be_the_lowest": false, "mass_weighted_distortion_angstrom_root_u": 7.1, "note": "The two charges differ in their bonds, so the distortion and any relaxation energy include that rebonding, which may have a barrier.", "from the edges of amorphous InGa₃Zn₂O₈, eV": {"over_valence": 1.89, "under_conduction": 0.97}, "from the edges of amorphous Al₂O₃, eV": {"over_valence": 1.6, "under_conduction": 3.84}, "at the fixed atoms of charge 0": {"vertical_level_eV": -0.06, "relaxation_energy_eV": 1.95}, "eV in a cell of twice the area": 1.9}}, {"charges": "0/−1", "eV": {"HSE06": 2.47, "HISS": 3.21, "TASK": 1.56, "r²SCAN": 1.63}, "against amorphous InGa₃Zn₂O₈": {"in the gap": ["HSE06", "HISS", "TASK", "r²SCAN"]}, "in_HSE06": {"both_charges_can_be_the_lowest": true, "mass_weighted_distortion_angstrom_root_u": 5.2, "note": "The two charges differ in their bonds, so the distortion and any relaxation energy include that rebonding, which may have a barrier.", "from the edges of amorphous InGa₃Zn₂O₈, eV": {"over_valence": 2.47, "under_conduction": 0.39}, "from the edges of amorphous Al₂O₃, eV": {"over_valence": 2.18, "under_conduction": 3.26}, "at the fixed atoms of charge 0": {"vertical_level_eV": 3.95, "relaxation_energy_eV": 1.48}, "at the fixed atoms of charge −1": {"vertical_level_eV": 0.58, "relaxation_energy_eV": 1.89}, "eV in a cell of twice the area": 2.48}}], "U = E(q+1) + E(q−1) − 2E(q), in eV, by q": {"+4": {"HSE06": 0.84, "HISS": 1.0, "TASK": 0.73, "r²SCAN": 1.16}, "+3": {"HSE06": 0.42, "HISS": 0.31, "TASK": -0.07, "r²SCAN": 0.03}, "+2": {"HSE06": -0.27, "HISS": -0.06, "TASK": -0.14, "r²SCAN": -0.02}, "+1": {"HSE06": 0.07, "HISS": -0.2, "TASK": -0.05, "r²SCAN": -0.01}, "0": {"HSE06": 0.58, "HISS": 0.9, "TASK": 1.01, "r²SCAN": 0.79}}, "charge_states": [{"charge": "+5", "in_HSE06": {"net_spin_moment_mu_B": 0, "atoms": [{"atom": "N271", "bonds_angstrom": {"O204": 1.232, "O83": 1.25, "Ga25": 2.244}, "bond_angles_degrees": [116.5, 117.6, 124.8], "iao_charge": 0.39}, {"atom": "Ga8", "bonds_angstrom": {"O253": 1.774, "O130": 1.796, "O117": 1.822, "O83": 2.058}, "bond_angles_degrees": [85.8, 86.7, 94.6, 109.0, 131.2, 131.3], "iao_charge": 1.11, "iao_charge_in_the_clean_stack": 1.05}, {"atom": "O204", "bonds_angstrom": {"N271": 1.232, "Al172": 2.168}, "bond_angles_degrees": [122.9], "iao_charge": -0.28, "iao_charge_in_the_clean_stack": -0.87}, {"atom": "Ga25", "bonds_angstrom": {"O225": 1.829, "O106": 1.83, "O122": 1.863, "O264": 2.037, "N271": 2.244}, "iao_charge": 1.13, "iao_charge_in_the_clean_stack": 1.15}, {"atom": "O117", "bonds_angstrom": {"Ga8": 1.822, "Al149": 1.881, "In31": 2.063}, "bond_angles_degrees": [93.3, 126.1, 137.8], "iao_charge": -0.83, "iao_charge_in_the_clean_stack": -0.8}, {"atom": "In31", "bonds_angstrom": {"O117": 2.063, "O112": 2.074, "O70": 2.076, "O206": 2.187, "O106": 2.288}, "iao_charge": 1.28, "iao_charge_in_the_clean_stack": 1.26}, {"atom": "O130", "bonds_angstrom": {"Ga8": 1.796, "Al172": 1.817, "Al149": 1.829}, "bond_angles_degrees": [95.9, 101.1, 136.3], "iao_charge": -0.88, "iao_charge_in_the_clean_stack": -0.86}, {"atom": "In40", "bonds_angstrom": {"O90": 2.003, "O103": 2.075, "O78": 2.075, "O105": 2.095}, "bond_angles_degrees": [101.5, 107.2, 109.5, 110.0, 112.7, 115.8], "iao_charge": 1.31, "iao_charge_in_the_clean_stack": 1.28}], "new_bonds_angstrom": {"Ga3–O103": 2.27, "Ga8–O130": 1.8, "Ga25–O264": 2.04, "Ga25–N271": 2.24, "Ga39–O72": 2.2, "Zn44–O259": 2.05, "O73–Al151": 1.95, "O83–N271": 1.25, "O97–Al187": 1.99, "O117–Al149": 1.88, "O130–Al172": 1.82, "O139–Al141": 2.09, "Al147–O233": 1.74, "Al150–O236": 1.97, "Al168–O250": 1.82, "O204–N271": 1.23}, "broken_bonds_angstrom": {"Ga8–O204": 3.37, "Ga25–O117": 3.96, "In31–O130": 4.52, "In40–O130": 4.01, "Zn44–O83": 3.83, "Zn44–O253": 3.09, "O82–Al153": 2.57, "O83–Al168": 2.86, "O106–Al179": 2.74, "Al146–O213": 2.57, "Al147–O259": 3.15, "Al149–O204": 2.81, "Al151–O233": 2.42, "Al187–O249": 2.39}, "largest_move_of_a_host_atom_angstrom": {"within 5 Å": 2.57, "beyond": 1.02}, "localised_orbitals": [{"eV": 2.16, "spin": "both", "filling": 0.0, "share_on_the_near_atoms": 0.94, "largest_shares": {"N271": 0.43, "O204": 0.23, "O83": 0.16}}], "included_correction_for_periodic_images_eV": 2.07, "near_atoms_angstrom": {"O204": [0.25, -0.33, -0.15], "N271": [-0.07, -0.99, -1.14], "Al171": [-0.77, 1.73, 0.67], "Al172": [2.16, 0.69, 0.01], "O82": [0.96, 2.15, 0.04], "O83": [0.85, -1.41, -1.87], "O134": [-1.24, 1.85, -1.12], "Al149": [0.42, 1.92, -1.83], "O205": [-2.38, 0.85, 1.2], "O130": [1.98, 0.96, -1.78], "O228": [-0.19, 1.51, 2.44], "Al188": [0.42, -0.12, 2.85], "O221": [2.04, 0.66, 1.96], "O61": [2.87, -0.9, 0.21], "O220": [-1.08, -1.13, 2.67], "Ga25": [-2.12, -1.83, -1.5], "O122": [-2.69, -1.7, 0.26], "Al183": [-2.57, -0.79, 1.8], "O117": [0.07, 0.89, -3.37], "Ga8": [1.62, -0.06, -3.21], "O106": [-2.62, -0.37, -2.49], "O225": [-0.95, -3.24, -1.5], "O105": [0.85, 3.45, -2.57], "In31": [-1.75, 0.69, -4.31], "O112": [-2.41, 2.53, -3.61], "O264": [-3.83, -2.91, -1.71], "O253": [3.06, -0.12, -4.25], "O70": [-2.35, -1.06, -5.25], "In40": [1.23, 3.69, -4.62], "O78": [1.9, 2.0, -5.61], "O206": [-0.95, 1.33, -6.25], "O90": [-0.47, 4.35, -5.45], "O103": [2.76, 5.04, -5.0]}}, "higher_forms_without_the_electronic_search": {"HSE06": [{"eV_higher": 0.2, "net_spin_moment_mu_B": 0, "new_bonds_angstrom": {"Ga3–O103": 2.16, "Ga8–O130": 1.85, "Ga8–O218": 2.23, "Ga25–N271": 2.04, "In31–O75": 2.46, "Zn44–O259": 2.19, "Zn44–O264": 2.16, "Zn60–O95": 2.2, "O73–Al151": 1.96, "O83–N271": 1.19, "O97–Al187": 2.01, "O117–Al149": 1.88, "O130–Al172": 1.85, "O139–Al141": 2.09, "Al147–O233": 1.74, "Al150–O236": 1.97, "Al168–O250": 1.83, "Al171–O204": 2.09, "O204–N271": 1.28}, "broken_bonds_angstrom": {"Ga6–O258": 2.76, "Ga8–O83": 2.78, "Ga8–O204": 3.96, "Ga25–O117": 3.98, "In31–O130": 4.46, "In40–O130": 4.06, "Zn44–O83": 4.32, "Zn44–O253": 3.36, "O83–Al168": 2.66, "O106–Al179": 2.66, "Al146–O213": 2.62, "Al147–O259": 3.08, "Al149–O204": 2.89, "Al151–O233": 2.41, "Al187–O249": 2.34}}, {"eV_higher": 1.61, "net_spin_moment_mu_B": 0, "new_bonds_angstrom": {"Ga3–O103": 2.26, "Ga7–O90": 2.12, "Ga8–O130": 1.81, "Ga25–O70": 2.02, "Ga25–O264": 2.15, "Ga29–O261": 2.18, "In36–O64": 2.33, "Zn56–O224": 2.01, "Zn56–O241": 2.01, "O97–Al187": 1.97, "O122–N271": 1.31, "O130–Al172": 1.84, "Al150–O236": 2.01, "Al168–O250": 2.27, "Al171–O204": 2.17, "O204–N271": 1.2}, "broken_bonds_angstrom": {"Ga8–O204": 3.64, "In21–O261": 2.64, "Ga25–O122": 3.3, "In31–O130": 4.18, "In33–O224": 2.88, "In36–O70": 3.42, "In40–O130": 4.36, "Zn46–O77": 2.55, "Zn56–O90": 3.52, "Zn56–O206": 2.95, "O82–Al171": 2.9, "O106–Al179": 2.42, "Al146–O213": 3.17, "Al149–O204": 3.27, "Al172–O204": 3.18, "Al176–O228": 2.51, "Al187–O249": 2.43}}]}}, {"charge": "+4", "formation_energy_eV": {"HSE06": -2.69, "HISS": -4.82, "r²SCAN": 1.34}, "in_HSE06": {"net_spin_moment_mu_B": 1, "atoms": [{"atom": "N271", "bonds_angstrom": {"O204": 1.315, "O83": 1.332, "Ga25": 1.942}, "bond_angles_degrees": [117.5, 117.6, 124.1], "iao_charge": 0.17}, {"atom": "Ga8", "bonds_angstrom": {"O253": 1.785, "O130": 1.799, "O117": 1.86, "O83": 1.959}, "bond_angles_degrees": [85.8, 89.1, 101.8, 108.4, 117.0, 138.0], "iao_charge": 1.12, "iao_charge_in_the_clean_stack": 1.05}, {"atom": "O204", "bonds_angstrom": {"N271": 1.315, "Al172": 1.979, "Al171": 2.14}, "bond_angles_degrees": [96.6, 116.6, 125.4], "iao_charge": -0.4, "iao_charge_in_the_clean_stack": -0.87}, {"atom": "Ga25", "bonds_angstrom": {"O106": 1.806, "O122": 1.837, "O225": 1.842, "N271": 1.942}, "bond_angles_degrees": [86.6, 98.8, 111.1, 112.0, 113.0, 133.0], "iao_charge": 1.14, "iao_charge_in_the_clean_stack": 1.15}, {"atom": "O117", "bonds_angstrom": {"Ga8": 1.86, "Al149": 1.869, "In31": 2.064}, "bond_angles_degrees": [91.8, 122.2, 143.1], "iao_charge": -0.84, "iao_charge_in_the_clean_stack": -0.8}, {"atom": "In31", "bonds_angstrom": {"O117": 2.064, "O112": 2.068, "O70": 2.079, "O206": 2.175, "O106": 2.273}, "iao_charge": 1.27, "iao_charge_in_the_clean_stack": 1.26}, {"atom": "O130", "bonds_angstrom": {"Al149": 1.795, "Ga8": 1.799, "Al172": 1.836}, "bond_angles_degrees": [96.3, 105.2, 126.2], "iao_charge": -0.88, "iao_charge_in_the_clean_stack": -0.86}, {"atom": "In40", "bonds_angstrom": {"O90": 1.999, "O103": 2.06, "O78": 2.073, "O105": 2.09}, "bond_angles_degrees": [103.8, 105.2, 110.1, 110.4, 112.2, 115.3], "iao_charge": 1.31, "iao_charge_in_the_clean_stack": 1.28}], "new_bonds_angstrom": {"Ga3–O103": 2.15, "Ga8–O130": 1.8, "Ga25–N271": 1.94, "Ga39–O72": 2.2, "Zn44–O259": 2.17, "Zn44–O264": 2.1, "O73–Al151": 1.96, "O83–N271": 1.33, "O97–Al187": 1.98, "O117–Al149": 1.87, "O130–Al172": 1.84, "O139–Al141": 2.1, "Al147–O233": 1.75, "Al150–O236": 1.99, "Al168–O250": 1.88, "Al171–O204": 2.14, "O204–N271": 1.32}, "broken_bonds_angstrom": {"Ga8–O204": 3.35, "Ga25–O117": 3.55, "In31–O130": 4.52, "In40–O130": 4.05, "Zn44–O83": 3.99, "Zn44–O253": 3.37, "O83–Al168": 2.45, "O106–Al179": 2.68, "Al146–O213": 2.76, "Al147–O259": 3.06, "Al149–O204": 2.83, "Al151–O233": 2.49, "Al187–O249": 2.4}, "largest_move_of_a_host_atom_angstrom": {"within 5 Å": 2.58, "beyond": 1.14}, "hirshfeld_spins": {"N271": 0.53, "O204": 0.21, "O83": 0.13}, "hyperfine_couplings_MHz": [{"atom": "Ga8", "isotope": "Ga-69", "isotropic": 196.5, "principal_values": [185.6, 187.1, 216.9]}, {"atom": "N271", "isotope": "N-14", "isotropic": 45.6, "principal_values": [7.3, 7.8, 121.7]}, {"atom": "O204", "isotope": "O-17", "isotropic": -29.0, "principal_values": [-107.4, 9.0, 11.5]}, {"atom": "Ga25", "isotope": "Ga-69", "isotropic": -83.4, "principal_values": [-91.2, -83.1, -75.9]}], "localised_orbitals": [{"eV": -0.46, "spin": "up", "filling": 1.0, "share_on_the_near_atoms": 0.71, "largest_shares": {"N271": 0.3, "O204": 0.18, "O83": 0.14, "O207": 0.06}}, {"eV": 2.84, "spin": "down", "filling": 0.0, "share_on_the_near_atoms": 0.82, "largest_shares": {"N271": 0.42, "O204": 0.16, "O83": 0.09, "Ga8": 0.06}}], "included_correction_for_periodic_images_eV": 1.44, "near_atoms_angstrom": {"O204": [0.36, -0.08, 0.06], "N271": [0.04, -0.85, -0.95], "Al171": [-0.67, 1.71, 0.64], "Al172": [2.18, 0.7, 0.04], "O83": [1.03, -1.42, -1.63], "O134": [-1.15, 1.88, -1.14], "O82": [1.18, 2.35, 0.08], "Ga25": [-1.77, -1.42, -1.35], "O205": [-2.34, 0.8, 1.12], "Al149": [0.46, 1.93, -1.93], "O228": [-0.17, 1.51, 2.42], "Al188": [0.43, -0.13, 2.82], "O130": [2.01, 1.03, -1.76], "O221": [2.07, 0.68, 2.01], "O61": [2.91, -0.88, 0.25], "O220": [-1.1, -1.15, 2.63], "Al183": [-2.6, -0.83, 1.75], "O122": [-2.78, -1.71, 0.16], "Ga8": [1.66, -0.2, -3.03], "O117": [0.12, 0.8, -3.37], "O106": [-2.61, -0.29, -2.48], "O225": [-1.07, -3.11, -1.55], "O105": [0.83, 3.5, -2.62], "In31": [-1.72, 0.73, -4.31], "O112": [-2.34, 2.57, -3.59], "O253": [2.96, -0.14, -4.25], "O70": [-2.32, -0.99, -5.31], "In40": [1.25, 3.75, -4.65], "O78": [1.92, 2.05, -5.64], "O206": [-0.94, 1.36, -6.24], "O90": [-0.47, 4.38, -5.46], "O103": [2.78, 5.1, -4.91]}}}, {"charge": "+3", "formation_energy_eV": {"HSE06": -1.01, "HISS": -2.55, "r²SCAN": 2.18}, "in_HSE06": {"net_spin_moment_mu_B": 0, "atoms": [{"atom": "N271", "bonds_angstrom": {"O204": 1.429, "O83": 1.449, "Ga25": 1.89}, "bond_angles_degrees": [109.1, 112.4, 114.4], "iao_charge": -0.14}, {"atom": "Ga8", "bonds_angstrom": {"O253": 1.794, "O130": 1.833, "O83": 1.876, "O117": 1.923}, "bond_angles_degrees": [86.7, 92.9, 106.9, 107.2, 110.6, 139.3], "iao_charge": 1.11, "iao_charge_in_the_clean_stack": 1.05}, {"atom": "O204", "bonds_angstrom": {"N271": 1.429, "Al172": 1.936, "Al171": 1.971}, "bond_angles_degrees": [98.5, 106.0, 114.4], "iao_charge": -0.51, "iao_charge_in_the_clean_stack": -0.87}, {"atom": "Ga25", "bonds_angstrom": {"O106": 1.848, "O122": 1.855, "O225": 1.861, "N271": 1.89}, "bond_angles_degrees": [96.0, 98.8, 104.8, 108.1, 123.6, 127.3], "iao_charge": 1.13, "iao_charge_in_the_clean_stack": 1.15}, {"atom": "O117", "bonds_angstrom": {"Al149": 1.8, "Ga8": 1.923, "In31": 2.071}, "bond_angles_degrees": [87.3, 111.7, 146.7], "iao_charge": -0.85, "iao_charge_in_the_clean_stack": -0.8}, {"atom": "In31", "bonds_angstrom": {"O117": 2.071, "O70": 2.073, "O112": 2.078, "O206": 2.195, "O106": 2.241}, "iao_charge": 1.26, "iao_charge_in_the_clean_stack": 1.26}, {"atom": "O130", "bonds_angstrom": {"Al149": 1.777, "Ga8": 1.833, "Al172": 1.861}, "bond_angles_degrees": [90.8, 113.1, 118.9], "iao_charge": -0.88, "iao_charge_in_the_clean_stack": -0.86}, {"atom": "In40", "bonds_angstrom": {"O90": 2.006, "O103": 2.063, "O78": 2.082, "O105": 2.085}, "bond_angles_degrees": [102.1, 104.5, 108.6, 111.2, 113.9, 116.6], "iao_charge": 1.3, "iao_charge_in_the_clean_stack": 1.28}], "new_bonds_angstrom": {"Ga3–O103": 2.17, "Ga8–O130": 1.83, "Ga25–N271": 1.89, "Ga39–O72": 2.19, "Zn44–O259": 2.16, "Zn44–O264": 2.07, "O73–Al151": 1.96, "O82–Al176": 2.12, "O83–N271": 1.45, "O97–Al187": 1.99, "O117–Al149": 1.8, "O130–Al172": 1.86, "O139–Al141": 2.11, "Al147–O233": 1.76, "Al150–O236": 2.0, "Al168–O250": 1.95, "Al171–O204": 1.97, "O204–N271": 1.43}, "broken_bonds_angstrom": {"Ga8–O204": 3.4, "Ga25–O117": 3.63, "In31–O130": 4.52, "In40–O130": 3.94, "Zn44–O83": 3.95, "Zn44–O253": 3.36, "O82–Al149": 2.78, "O106–Al179": 2.69, "Al146–O213": 2.76, "Al147–O259": 3.05, "Al149–O204": 2.91, "Al151–O233": 2.55, "Al187–O249": 2.39}, "largest_move_of_a_host_atom_angstrom": {"within 5 Å": 2.56, "beyond": 1.15}, "localised_orbitals": [{"eV": 0.55, "spin": "both", "filling": 1.0, "share_on_the_near_atoms": 0.93, "largest_shares": {"N271": 0.45, "O204": 0.19, "O83": 0.12}}], "included_correction_for_periodic_images_eV": 0.76, "near_atoms_angstrom": {"O204": [0.33, 0.01, 0.18], "N271": [0.05, -0.49, -1.13], "Al171": [-0.64, 1.65, 0.66], "Al172": [2.12, 0.75, 0.09], "O83": [1.08, -1.38, -1.62], "Ga25": [-1.63, -1.34, -1.29], "O134": [-1.15, 1.92, -1.13], "O205": [-2.35, 0.78, 1.13], "O82": [1.31, 2.41, 0.41], "Al149": [0.32, 1.8, -2.11], "O130": [1.93, 1.17, -1.71], "Al188": [0.44, -0.13, 2.82], "O228": [-0.19, 1.5, 2.46], "O221": [2.09, 0.64, 2.08], "O61": [2.91, -0.83, 0.23], "O220": [-1.1, -1.16, 2.66], "Al183": [-2.58, -0.84, 1.75], "O122": [-2.74, -1.72, 0.15], "Ga8": [1.72, -0.19, -2.92], "O106": [-2.58, -0.29, -2.48], "O225": [-1.04, -3.09, -1.54], "O117": [0.2, 0.78, -3.59], "O105": [0.74, 3.45, -2.62], "In31": [-1.74, 0.69, -4.31], "O112": [-2.3, 2.55, -3.58], "O253": [2.98, -0.12, -4.19], "O70": [-2.32, -1.02, -5.33], "In40": [1.25, 3.74, -4.62], "O78": [1.94, 2.07, -5.65], "O206": [-0.95, 1.35, -6.25], "O90": [-0.45, 4.37, -5.49], "O103": [2.78, 5.09, -4.91]}}, "change of HSE06's formation energy in a cell of twice the area, eV": 0.19, "higher_forms_without_the_electronic_search": {"HSE06": [{"eV_higher": 1.13, "net_spin_moment_mu_B": 0, "new_bonds_angstrom": {"Ga8–O130": 1.82, "Ga25–N271": 2.03, "O97–Al187": 2.0, "O130–Al172": 1.85, "Al150–O236": 2.11, "Al171–N271": 2.02, "Al188–O204": 2.18, "O204–N271": 1.21}, "broken_bonds_angstrom": {"Ga8–O204": 3.79, "In31–O130": 4.13, "In40–O130": 4.33, "O82–Al171": 2.77, "Al146–O213": 2.65, "Al149–O204": 3.78, "Al172–O204": 2.7, "Al187–O249": 2.39}}, {"eV_higher": 1.35, "net_spin_moment_mu_B": 2, "new_bonds_angstrom": {"Ga8–O130": 1.81, "Ga25–N271": 2.05, "O97–Al187": 1.99, "O130–Al172": 1.87, "Al150–O236": 2.11, "Al171–N271": 2.09, "O204–N271": 1.22}, "broken_bonds_angstrom": {"Ga8–O204": 3.45, "In31–O130": 4.17, "In40–O130": 4.2, "O82–Al171": 2.66, "Al146–O213": 2.59, "Al149–O204": 3.39, "Al187–O249": 2.41}}], "r²SCAN": [{"eV_higher": 0.91, "net_spin_moment_mu_B": 0, "new_bonds_angstrom": {"Ga3–O103": 2.29, "Ga8–O130": 1.82, "Ga25–N271": 2.02, "O97–Al187": 2.01, "O130–Al172": 1.85, "Al150–O236": 2.15, "Al171–N271": 2.01, "Al188–O204": 2.15, "O204–N271": 1.23}, "broken_bonds_angstrom": {"Ga8–O204": 3.84, "In31–O130": 4.12, "In40–O130": 4.33, "O82–Al171": 2.75, "Al146–O213": 2.59, "Al149–O204": 3.82, "Al172–O204": 2.71, "Al187–O249": 2.37}}, {"eV_higher": 1.04, "net_spin_moment_mu_B": 0, "new_bonds_angstrom": {"Ga8–O130": 1.88, "Ga25–N271": 2.04, "Al150–O236": 2.15, "Al171–N271": 2.03, "O204–N271": 1.25}, "broken_bonds_angstrom": {"Ga8–O204": 2.68, "In40–O130": 2.92, "O82–Al171": 2.97, "Al149–O204": 2.82}}, {"eV_higher": 1.08, "net_spin_moment_mu_B": 2, "new_bonds_angstrom": {"Ga3–O103": 2.29, "Ga8–O130": 1.81, "Ga25–N271": 2.04, "O97–Al187": 2.01, "O130–Al172": 1.88, "Al150–O236": 2.15, "Al171–N271": 2.07, "O204–N271": 1.24}, "broken_bonds_angstrom": {"Ga8–O204": 3.47, "In31–O130": 4.16, "In40–O130": 4.18, "O82–Al171": 2.67, "Al146–O213": 2.47, "Al149–O204": 3.39, "Al187–O249": 2.39}}, {"eV_higher": 1.22, "net_spin_moment_mu_B": 0, "new_bonds_angstrom": {"Ga7–O117": 2.04, "Ga8–O130": 1.87, "Ga25–O204": 2.07, "Zn60–O95": 2.28, "O97–Al187": 2.02, "Al150–O236": 2.15, "Al171–N271": 2.03, "Al172–N271": 2.04, "O204–N271": 1.23}, "broken_bonds_angstrom": {"Ga8–O204": 2.91, "In31–O117": 2.75, "In40–O130": 3.29, "Zn53–O253": 2.65, "O82–Al171": 2.94, "O106–Al179": 2.32, "Al149–O204": 3.23, "Al172–O204": 2.78, "Al187–O249": 2.36}}]}}, {"charge": "+2", "formation_energy_eV": {"HSE06": 1.08, "HISS": 0.03, "r²SCAN": 3.05}, "in_HSE06": {"net_spin_moment_mu_B": 1, "atoms": [{"atom": "N271", "bonds_angstrom": {"O204": 1.335, "Ga25": 1.959, "Al171": 2.013}, "bond_angles_degrees": [104.7, 119.9, 123.1], "iao_charge": -0.3}, {"atom": "In40", "bonds_angstrom": {"O90": 2.01, "O103": 2.06, "O105": 2.081, "O78": 2.082}, "bond_angles_degrees": [100.8, 101.5, 105.5, 108.7, 109.3, 129.2], "iao_charge": 1.3, "iao_charge_in_the_clean_stack": 1.28}, {"atom": "O130", "bonds_angstrom": {"Al149": 1.743, "Ga8": 1.89, "In31": 2.245}, "bond_angles_degrees": [97.7, 114.4, 118.8], "iao_charge": -0.85, "iao_charge_in_the_clean_stack": -0.86}, {"atom": "O82", "bonds_angstrom": {"Al149": 1.791, "Al153": 1.83, "Al172": 1.872}, "bond_angles_degrees": [95.6, 118.8, 130.8], "iao_charge": -0.89, "iao_charge_in_the_clean_stack": -0.87}, {"atom": "Al171", "bonds_angstrom": {"O205": 1.804, "O228": 1.824, "O134": 1.834, "O210": 1.852, "N271": 2.013}, "iao_charge": 1.26, "iao_charge_in_the_clean_stack": 1.26}, {"atom": "Al149", "bonds_angstrom": {"O105": 1.74, "O130": 1.743, "O134": 1.754, "O82": 1.791}, "bond_angles_degrees": [98.9, 101.4, 102.9, 111.9, 117.7, 124.8], "iao_charge": 1.32, "iao_charge_in_the_clean_stack": 1.29}, {"atom": "O204", "bonds_angstrom": {"N271": 1.335, "Al172": 1.842, "Ga8": 2.258}, "bond_angles_degrees": [114.0, 119.1, 125.5], "iao_charge": -0.41, "iao_charge_in_the_clean_stack": -0.87}], "new_bonds_angstrom": {"Ga8–O130": 1.89, "Ga25–N271": 1.96, "Al150–O236": 2.15, "Al171–N271": 2.01, "O204–N271": 1.33}, "broken_bonds_angstrom": {"In40–O130": 2.9, "O82–Al171": 2.9, "Al149–O204": 2.64}, "largest_move_of_a_host_atom_angstrom": {"within 5 Å": 1.65, "beyond": 0.28}, "hirshfeld_spins": {"N271": 0.6, "O204": 0.24}, "hyperfine_couplings_MHz": [{"atom": "O204", "isotope": "O-17", "isotropic": -31.0, "principal_values": [-120.2, 12.7, 14.7]}, {"atom": "N271", "isotope": "N-14", "isotropic": 35.2, "principal_values": [-2.7, -0.4, 108.9]}, {"atom": "Ga25", "isotope": "Ga-69", "isotropic": -91.8, "principal_values": [-96.3, -92.6, -86.4]}, {"atom": "O134", "isotope": "O-17", "isotropic": -16.9, "principal_values": [-30.8, -10.0, -9.8]}], "localised_orbitals": [{"eV": -0.25, "spin": "up", "filling": 1.0, "share_on_the_near_atoms": 0.64, "largest_shares": {"N271": 0.32, "O204": 0.21, "O134": 0.05}}, {"eV": 3.35, "spin": "down", "filling": 0.0, "share_on_the_near_atoms": 0.9, "largest_shares": {"N271": 0.55, "O204": 0.21}}], "included_correction_for_periodic_images_eV": 0.37, "near_atoms_angstrom": {"N271": [-0.31, -0.09, -0.17], "O204": [0.89, -0.08, -0.75], "Al171": [-1.01, 1.57, 0.73], "Ga25": [-1.41, -1.21, -1.34], "Al172": [2.31, 0.67, 0.16], "O134": [-1.1, 2.15, -1.0], "O82": [1.57, 2.3, -0.4], "O228": [-0.2, 1.52, 2.37], "Al188": [0.42, -0.1, 2.82], "O221": [2.06, 0.73, 1.97], "Al149": [0.45, 2.3, -1.8], "O205": [-2.59, 0.91, 1.3], "O220": [-1.12, -1.09, 2.65], "O122": [-2.62, -1.61, 0.18], "O61": [2.99, -0.94, 0.37], "Ga8": [1.31, -0.49, -2.93], "Al183": [-2.63, -0.79, 1.76], "O117": [-0.4, -1.19, -3.09], "O130": [0.58, 1.24, -3.18], "O210": [-1.63, 3.23, 1.25], "In31": [-1.39, 0.61, -4.05], "Al153": [3.05, 3.3, -0.05], "O105": [0.82, 3.81, -2.58], "In40": [1.22, 3.68, -4.62], "O78": [1.91, 2.05, -5.72], "O90": [-0.5, 4.35, -5.41], "O103": [2.64, 5.09, -5.1]}}, "change of HSE06's formation energy in a cell of twice the area, eV": -0.03, "higher_forms_without_the_electronic_search": {"r²SCAN": [{"eV_higher": 0.31, "net_spin_moment_mu_B": 1, "new_bonds_angstrom": {"Ga8–O130": 1.87, "Ga25–O204": 1.9, "Al150–O236": 2.22, "Al171–N271": 1.94, "Al172–N271": 1.96, "O204–N271": 1.34}, "broken_bonds_angstrom": {"Ga8–O204": 2.49, "In40–O130": 2.97, "O82–Al171": 2.92, "Al149–O204": 3.02, "Al172–O204": 2.63}}, {"eV_higher": 0.38, "net_spin_moment_mu_B": 1, "new_bonds_angstrom": {"Ga8–O130": 1.8, "Ga25–N271": 1.94, "O130–Al172": 1.9, "Al171–N271": 1.91, "Al188–O204": 2.12, "O204–N271": 1.34}, "broken_bonds_angstrom": {"Ga8–O204": 3.56, "In31–O130": 4.11, "In40–O130": 4.13, "O82–Al171": 2.69, "Al149–O204": 3.39}}, {"eV_higher": 0.87, "net_spin_moment_mu_B": 1, "new_bonds_angstrom": {"Ga25–N271": 1.92, "O97–Al187": 2.01, "O122–N271": 1.4, "Al150–O236": 2.09, "Al171–N271": 2.14}, "broken_bonds_angstrom": {"Ga25–O122": 2.66, "O82–Al171": 3.22, "O106–Al179": 2.51, "Al176–O228": 2.67, "Al187–O249": 2.36}}]}}, {"charge": "+1", "formation_energy_eV": {"HSE06": 2.9, "HISS": 2.55, "r²SCAN": 3.91}, "in_HSE06": {"net_spin_moment_mu_B": 0, "atoms": [{"atom": "N271", "bonds_angstrom": {"O204": 1.532, "Ga25": 1.947, "Al171": 1.985}, "bond_angles_degrees": [99.1, 107.8, 114.4], "iao_charge": -0.6}, {"atom": "O82", "bonds_angstrom": {"Al153": 1.8, "Al149": 1.879, "Al172": 1.896}, "bond_angles_degrees": [97.3, 101.8, 126.4], "iao_charge": -0.89, "iao_charge_in_the_clean_stack": -0.87}, {"atom": "Al171", "bonds_angstrom": {"O205": 1.834, "O134": 1.853, "O228": 1.862, "O210": 1.889, "N271": 1.985}, "iao_charge": 1.24, "iao_charge_in_the_clean_stack": 1.26}], "new_bonds_angstrom": {"Ga8–O130": 2.01, "Ga25–N271": 1.95, "Al150–O236": 2.26, "Al171–N271": 1.99, "O204–N271": 1.53}, "broken_bonds_angstrom": {"O82–Al171": 2.7}, "largest_move_of_a_host_atom_angstrom": {"within 5 Å": 1.13, "beyond": 0.23}, "localised_orbitals": [{"eV": 0.45, "spin": "both", "filling": 1.0, "share_on_the_near_atoms": 0.92, "largest_shares": {"N271": 0.62, "O204": 0.12}}], "included_correction_for_periodic_images_eV": 0.11, "near_atoms_angstrom": {"N271": [-0.09, -0.04, -0.11], "O204": [0.94, 0.41, -1.15], "Al171": [-0.94, 1.58, 0.65], "Ga25": [-1.25, -1.09, -1.26], "Al172": [2.17, 0.71, 0.17], "O134": [-1.1, 2.26, -1.06], "Al188": [0.43, -0.08, 2.76], "O228": [-0.2, 1.55, 2.36], "Al149": [0.52, 2.2, -1.74], "O82": [1.49, 2.45, -0.14], "O61": [2.81, -0.91, 0.36], "O205": [-2.55, 0.92, 1.24], "O221": [2.08, 0.75, 2.01], "O122": [-2.56, -1.58, 0.17], "O220": [-1.12, -1.07, 2.66], "Al183": [-2.61, -0.76, 1.74], "O117": [-0.39, -1.04, -3.09], "O210": [-1.62, 3.25, 1.21], "Al153": [3.03, 3.35, 0.04]}}, "change of HSE06's formation energy in a cell of twice the area, eV": -0.02, "higher_forms_without_the_electronic_search": {"r²SCAN": [{"eV_higher": 0.38, "net_spin_moment_mu_B": 2, "new_bonds_angstrom": {"Ga3–O103": 2.25, "Ga25–N271": 2.0, "Al171–N271": 2.06}}, {"eV_higher": 0.42, "net_spin_moment_mu_B": 0, "new_bonds_angstrom": {"Ga25–N271": 2.01, "O61–N271": 1.53, "O82–Al176": 2.07, "Al168–O250": 1.91, "Al171–N271": 2.06}, "broken_bonds_angstrom": {"O61–Al184": 3.17, "O82–Al149": 2.84, "Al146–O213": 2.73, "Al180–O230": 2.56, "Al186–O250": 2.41}}, {"eV_higher": 0.61, "net_spin_moment_mu_B": 0, "new_bonds_angstrom": {"Ga25–N271": 1.98, "O134–N271": 1.64, "Al171–N271": 1.9, "Al172–N271": 2.26}, "broken_bonds_angstrom": {"O82–Al171": 2.64, "O134–Al179": 2.67}}, {"eV_higher": 1.42, "net_spin_moment_mu_B": 0, "new_bonds_angstrom": {"Ga25–O264": 2.29, "Al171–N271": 1.82, "Al172–N271": 2.0, "Al188–N271": 1.9, "O228–N271": 1.72}, "broken_bonds_angstrom": {"O82–Al171": 2.67, "Al156–O228": 2.37, "Al188–O221": 2.33}}, {"eV_higher": 1.56, "net_spin_moment_mu_B": 0, "new_bonds_angstrom": {"Al171–N271": 1.97, "Al172–N271": 1.89, "Al188–N271": 1.91, "O221–N271": 1.74}}]}}, {"charge": "0", "formation_energy_eV": {"HSE06": 4.8, "HISS": 4.86, "r²SCAN": 4.74}, "in_HSE06": {"net_spin_moment_mu_B": 1, "atoms": [{"atom": "N271", "bonds_angstrom": {"Al171": 1.95, "Ga25": 1.965, "Al172": 2.067}, "bond_angles_degrees": [96.1, 114.4, 136.9], "iao_charge": -0.69}], "new_bonds_angstrom": {"Ga25–N271": 1.96, "Al171–N271": 1.95, "Al172–N271": 2.07}, "largest_move_of_a_host_atom_angstrom": {"within 5 Å": 0.1, "beyond": 0.05}, "hirshfeld_spins": {"N271": 0.75}, "hyperfine_couplings_MHz": [{"atom": "Ga25", "isotope": "Ga-69", "isotropic": -140.6, "principal_values": [-145.1, -143.1, -133.6]}, {"atom": "N271", "isotope": "N-14", "isotropic": 27.1, "principal_values": [-12.3, -11.7, 105.2]}, {"atom": "Al171", "isotope": "Al-27", "isotropic": -27.4, "principal_values": [-28.7, -28.5, -25.1]}, {"atom": "O134", "isotope": "O-17", "isotropic": -12.5, "principal_values": [-27.7, -5.0, -4.9]}], "localised_orbitals": [{"eV": -0.05, "spin": "up", "filling": 1.0, "share_on_the_near_atoms": 0.61, "largest_shares": {"N271": 0.32, "O112": 0.08, "O61": 0.07, "O134": 0.07}}, {"eV": 0.3, "spin": "down", "filling": 1.0, "share_on_the_near_atoms": 0.87, "largest_shares": {"N271": 0.5, "O204": 0.08, "O134": 0.08}}, {"eV": 3.61, "spin": "down", "filling": 0.0, "share_on_the_near_atoms": 0.84, "largest_shares": {"N271": 0.6}}], "included_correction_for_periodic_images_eV": 0.0, "near_atoms_angstrom": {"N271": [0.0, 0.0, 0.0], "Al171": [-0.76, 1.67, 0.64], "Ga25": [-1.15, -0.99, -1.24], "Al172": [1.97, 0.62, 0.06], "O134": [-1.05, 2.13, -1.15], "O204": [1.79, 0.89, -1.72], "O82": [1.29, 2.41, 0.1], "Al188": [0.45, -0.06, 2.81], "O205": [-2.45, 0.98, 1.23], "O228": [-0.17, 1.59, 2.44], "Al149": [0.58, 2.17, -1.89], "O122": [-2.52, -1.55, 0.16], "O221": [2.06, 0.68, 2.02], "O61": [2.8, -0.93, 0.3], "O220": [-1.1, -1.06, 2.68], "Al183": [-2.54, -0.69, 1.71], "O117": [-0.3, -0.87, -3.03]}}, "change of HSE06's formation energy in a cell of twice the area, eV": -0.01, "higher_forms_without_the_electronic_search": {"r²SCAN": [{"eV_higher": 1.21, "net_spin_moment_mu_B": 1, "new_bonds_angstrom": {"Al171–N271": 1.88, "Al172–N271": 1.95, "Al188–N271": 1.99}}]}}, {"charge": "−1", "formation_energy_eV": {"HSE06": 7.26, "HISS": 8.07, "r²SCAN": 6.37}, "in_HSE06": {"net_spin_moment_mu_B": 0, "atoms": [{"atom": "N271", "bonds_angstrom": {"Al171": 1.897, "Ga25": 1.919, "Al172": 1.978, "Al188": 2.164}, "bond_angles_degrees": [86.8, 90.1, 98.4, 108.8, 123.8, 138.2], "iao_charge": -1.02}, {"atom": "Ga25", "bonds_angstrom": {"N271": 1.919, "O225": 1.934, "O117": 1.996, "O122": 2.005}, "bond_angles_degrees": [82.6, 85.2, 98.6, 116.9, 124.6, 143.0], "iao_charge": 1.05, "iao_charge_in_the_clean_stack": 1.15}, {"atom": "O106", "bonds_angstrom": {"Ga11": 1.846, "Al179": 1.935, "In31": 2.182}, "bond_angles_degrees": [88.4, 94.2, 117.9], "iao_charge": -0.81, "iao_charge_in_the_clean_stack": -0.79}], "new_bonds_angstrom": {"Ga25–N271": 1.92, "Al171–N271": 1.9, "Al172–N271": 1.98, "Al188–N271": 2.16}, "broken_bonds_angstrom": {"Ga25–O106": 2.43}, "largest_move_of_a_host_atom_angstrom": {"within 5 Å": 0.3, "beyond": 0.1}, "localised_orbitals": [{"eV": 0.79, "spin": "both", "filling": 1.0, "share_on_the_near_atoms": 0.92, "largest_shares": {"N271": 0.54, "O61": 0.09}}, {"eV": 1.13, "spin": "both", "filling": 1.0, "share_on_the_near_atoms": 0.93, "largest_shares": {"N271": 0.61}}], "included_correction_for_periodic_images_eV": 0.1, "near_atoms_angstrom": {"N271": [0.08, -0.05, 0.35], "Ga25": [-0.92, -1.02, -0.98], "Al171": [-0.77, 1.62, 0.65], "Al172": [1.92, 0.6, 0.08], "Al188": [0.41, -0.13, 2.48], "O134": [-1.04, 2.13, -1.13], "O204": [1.84, 0.89, -1.71], "O82": [1.33, 2.46, 0.04], "Al149": [0.62, 2.17, -1.82], "O122": [-2.51, -1.52, 0.14], "O205": [-2.46, 0.98, 1.27], "O228": [-0.13, 1.63, 2.44], "O221": [2.13, 0.71, 1.99], "O117": [-0.28, -0.88, -2.87], "O61": [2.85, -0.93, 0.28], "Al183": [-2.54, -0.7, 1.71], "O220": [-1.17, -1.11, 2.74], "O225": [-0.82, -2.93, -1.25], "O106": [-2.58, 0.28, -2.19], "Al179": [-2.74, 2.2, -1.94], "In31": [-1.41, 0.68, -3.99], "Ga11": [-4.4, 0.02, -2.37]}}, "change of HSE06's formation energy in a cell of twice the area, eV": 0.01}], "to_add_to_HSE06's_formation_energies_eV": {"with O from amorphous Al₂O₃ that is in equilibrium with the element Al": -5.0}, "agreement_of_the_functionals": {"formation_energies_of_one_sign": "4 of 7"}, "run_times": ["r²SCAN relaxation in our DFT code (270 atoms): 85 s on 16 vCPUs (AMD EPYC).", "search of the defect's forms with the learned potential PET-MAD, 2 runs (270 atoms): 204 to 213 s each on 16 vCPUs (AMD EPYC, Intel Xeon).", "r²SCAN single point with a search for lower states in our DFT code (270 atoms): 137 s on 16 vCPUs (AMD EPYC).", "r²SCAN rough single points on the proposed forms in our DFT code, 4 runs (270 atoms): 167 to 207 s each on 16 vCPUs (AMD EPYC 9755, Intel Xeon 6975P-C, Intel Xeon Platinum 8488C).", "r²SCAN relaxation in our DFT code, 42 runs (270 atoms): 13 to 38 s each on one H100.", "relaxations with a learned potential, and not DFT, 10 runs (270 atoms): 9 to 19 s each on one shared H100.", "r²SCAN single point with a search for lower states in our DFT code, 10 runs (270 atoms): 13 to 49 s each on one H100.", "HSE06 relaxation in our DFT code, 2 runs (270 to 540 atoms): 25 to 29 s each on one H200.", "HSE06 single point with a search for lower states in our DFT code (270 atoms): 588 s on 32 vCPUs (AMD EPYC).", "HSE06 relaxation in our DFT code, 20 runs (270 to 540 atoms): 20 to 119 s each on one H100.", "HSE06 single point with a search for lower states in our DFT code, 19 runs (270 atoms): 38 to 250 s each on one H100.", "HISS single point with a search for lower states in our DFT code, 7 runs (270 atoms): 53 to 72 s each on one H100.", "HISS single point with a search for lower states in our DFT code (270 atoms): 559 s on 32 vCPUs (AMD EPYC).", "TASK single point with a search for lower states in our DFT code, 7 runs (270 atoms): 12 to 20 s each on one H100.", "TASK single point with a search for lower states in our DFT code (270 atoms): 145 s on 16 vCPUs (AMD EPYC)."]}